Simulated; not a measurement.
{"formula": "Zr2AlAs", "space_group": "Amm2", "property": "relaxed structure and formation energy", "method": {"name": "r²SCAN", "program": "dft", "known_error": "On compounds other than oxides and halides in our tests, it missed measured formation enthalpies by 0.06 eV per atom and volumes by 1.6% on average. Its competing phases and elements may have used any of our builds. Put on one zero, their energies agreed within 0.13 meV per atom in nine of ten, but about one magnetic run in fifty ended in another state."}, "notes": ["A learned potential took the relaxation's first steps, and DFT finished it. No distortion of lower symmetry was looked for, except any that an order of spins or orbitals brings, so the crystal may be unstable against one.", "The hull is built from a list of measured and predicted phases of these elements, in the same method. Most of those were relaxed by a learned potential and then loosely by DFT, which in a few left the potential's cell as it was.", "In our tests the cohesive energies of 22 transition metals missed by 0.4 eV per atom on average, and a compound carries its elements' errors in proportion.", "The states at the Fermi level are averaged over about 0.1 eV.", "A label such as Zr1 counts that element's sites, in the structure's order.", "The formation energy is relative to ω-Zr (lower in r²SCAN than its usual form), fcc Al and black As (not its usual form).", "Our list of phases has no other structure of this formula, so none was compared."], "values": {"formation_energy_eV_per_atom": -0.885, "energy_above_hull_meV_per_atom": 93, "cohesive_energy_eV_per_atom": 5.35, "band_gap_eV": 0.0, "states_at_fermi_level_per_eV_per_atom": 0.27, "unenhanced_sommerfeld_coefficient_mJ_per_K2_per_mol_of_atoms": 0.64, "density_g_per_cm3": 6.25, "volume_Å3_per_atom": 18.88, "magnetic_order": "none", "dimensions_of_bonding": 3, "is_polar": true, "nearest_neighbours_Å": {"Al–As": 2.57, "Zr–Al": 2.73}, "neighbours": {"Zr1": "3 Al (1 at 2.73 and 2 at 3.04 Å), 4 As at 2.81 Å and 10 Zr at 3.44 to 3.89 Å", "Zr2": "4 Al at 2.79 Å, 3 As (1 at 2.81 and 2 at 2.98 Å) and 6 Zr (4 at 3.44 and 2 at 3.58 Å)", "Al": "2 As at 2.57 Å and 7 Zr (1 at 2.73, 4 at 2.79 and 2 at 3.04 Å)", "As": "2 Al at 2.57 Å and 7 Zr (5 at 2.81 and 2 at 2.98 Å)"}, "shortest_distances_of_other_pairs_Å": {"Al–Al": 3.8}, "lowest_mixture_of_other_formulas": [{"formula": "Zr3As2", "space_group": "Pnma", "share_of_atoms": 0.625, "formation_energy_eV_per_atom": -1.201, "structure_is_from": "the Materials Project"}, {"formula": "ZrAl2", "space_group": "P6_3/mmc", "share_of_atoms": 0.375, "formation_energy_eV_per_atom": -0.607, "structure_is_from": "the Materials Project"}], "energy_above_that_mixture_meV_per_atom": 93}, "structure": {"cell": {"a": 3.893, "b": 3.798, "c": 10.214}, "sites": [["Zr", "2a", 0, 0, 0], ["Zr", "2b", 0.5, 0, 0.2941], ["Al", "2a", 0, 0, 0.7327], ["As", "2b", 0.5, 0, 0.5692]], "relaxed_in": "r²SCAN", "before_relaxation": {"source": "a calculated one from the Alexandria database", "space_group": "Amm2", "cell": {"a": 3.907, "b": 3.816, "c": 10.237}, "sites": [["Zr", "2a", 0, 0, 0], ["Zr", "2b", 0.5, 0, 0.2928], ["Al", "2a", 0, 0, 0.7327], ["As", "2b", 0.5, 0, 0.5678]]}}, "notes_on_the_results": {"notes": ["Through its 4 As, Zr1 shares edges with 6 Zr, and corners with 12 Zr (Zr–As–Zr 75 to 151°). Through its 3 As, Zr2 shares edges with 2 Zr, and corners with 14 Zr (Zr–As–Zr 75 to 140°). That count leaves out Al.", "No lower state came from starting with parallel spins.", "Its electrons could fill whole bands, but these overlap the next by at least 0.83 eV."]}, "run_times": {"relaxation_and_ground_state": ["The learned potential PET-MAD, first guess at the structure, which DFT may not use (4 atoms): 14 s on 4 vCPUs (Intel Xeon).", "r²SCAN single point, 4 runs (4 atoms): from 6 s (400 k-points, light settings) to 9 s (400 k-points, spin-polarised, light settings) on 4 vCPUs (AMD EPYC), summing to 30 s.", "r²SCAN relaxation (4 atoms, 480 k-points, 6 steps): 11 s on 4 vCPUs (AMD EPYC).", "r²SCAN relaxation (4 atoms, 2,880 k-points, 6 steps): 16 s on 16 vCPUs (AMD EPYC).", "r²SCAN single point with band energies (4 atoms, 576 k-points, bands at 481 k-points): 19 s on 4 vCPUs (AMD EPYC).", "Together these used 9.2 vCPU-minutes."]}}